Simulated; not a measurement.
{"formula": "Na2Co(HPO3)2", "space_group": "P2_12_12_1", "property": "lattice thermal conductivity", "of": {"temperature_K": 600}, "method": {"name": "the phonons' Boltzmann equation with three-phonon, four-phonon and isotope scattering but none by spins, and wave-like tunnelling between branches, on forces from r²SCAN+U", "program": "The DFT code, phono3py 4.13 and FourPhonon 1.3, with our own scripts for the force constants", "known_error": "In our tests near 300 K, some in PBEsol, crystals that were too anharmonic for this method or had imaginary modes came out at 0.3 to 4 times the measured value."}, "notes": ["The forces are those of the antiferromagnetic state that was calculated, at 0 K. Heat that the spins carry is left out, and so is their scattering of phonons. That scattering would lower the lattice's part, above all where the spins are disordered. In our test at 300 K, MnF₂, MnO and MnTe, and NiO and Fe₂O₃ with a U, came out at 0.7 to 1.4 times their measured conductivities, but Cr₂O₃ at 3.4 times.", "An element's sites are numbered in the order in which the structure lists them.", "Wavevectors q are in the reciprocal axes of the conventional cell.", "The remaining notes are on the crystal's structure and ground state.", "In our tests on oxides, the gap in r²SCAN with a U missed measured ones by 0.5 eV on average, and was about as often too wide as too narrow.", "r²SCAN+U can choose the wrong magnetic order, or give one to a crystal that really has none.", "With a U, an order of the d orbitals can distort a crystal far more than it really does."], "caution": "Some of these results are doubtful; see the notes after them.", "values": {"conductivity_W_per_m_K": null}, "structure": {"cell": {"a": 5.398, "b": 9.114, "c": 12.054}, "sites": [["Na", "4a", 0.2294, 0.0252, 0.4043], ["Na", "4a", 0.2472, 0.4236, 0.2815], ["Co", "4a", 0.2452, 0.1152, 0.1616], ["H", "4a", 0.2408, 0.753, 0.4213], ["H", "4a", 0.2491, 0.7626, 0.0676], ["P", "4a", 0.2348, 0.2501, 0.6838], ["P", "4a", 0.2454, 0.6237, 0.4839], ["O", "4a", 0.0088, 0.5392, 0.4559], ["O", "4a", 0.0178, 0.8203, 0.7943], ["O", "4a", 0.0271, 0.4624, 0.9451], ["O", "4a", 0.0477, 0.6529, 0.2183], ["O", "4a", 0.2403, 0.3305, 0.1055], ["O", "4a", 0.2467, 0.9044, 0.2323]], "relaxed_in": "r²SCAN+U (U = 2.3 eV on Co)", "starting_structure": "a measured one from the Crystallography Open Database"}, "ground_state": {"method": "r²SCAN+U", "program": "dft", "energy_above_hull_meV_per_atom": 12, "magnetic_order": "antiferromagnetic"}, "notes_on_the_results": {"notes": ["Those differ slightly, which adds to the error of any difference between the runs, and can by itself fail a check.", "The conductivity isn't settled, since the calculation gives its phonons a mean width of 19.4% of their frequencies, counting none as over 100%, which is too wide for the method, whose limit is 8%. That width may be the method's error, since the crystal has stiff bonds, with phonons up to 2513 cm⁻¹, and where such bonds swing, as in a molecular ion, this method can overstate four-phonon scattering. Without four-phonon scattering, whose calculated rates are unsure once they are so high, the mean width would be 7.9%. The fitted force constants give no imaginary phonon.", "The solution itself came to 0.99 W/(m K), as a mean over directions. That and the figures below may be far off, and count as no values. In our tests, crystals that were too anharmonic mostly came out at 0.4 to 0.9 times their measured conductivities, but CuI at 4 times. The force constants were fitted to the forces in 70 randomly displaced supercells, with Born charges found by perturbation theory with PBEsol+U, on the crystal as relaxed in that, with a U of 3.32 eV on Co.", "By direction, the solution came to 1.12 W/(m K) along a, 0.96 along b and 0.87 along c. These values by direction aren't settled, since the mesh of phonons is too coarse for them.", "The heat capacity is 2.99 MJ/(m³ K). In displacements as large as classical thermal motion's, the cubic forces are 21% of the harmonic ones. The strongest bonds set that figure, which says little of a loosely held atom. Over all the modes, most of which carry little heat, the phonons' widths are on average 19.4% of their frequencies, and would be 7.9% without four-phonon scattering. Four-phonon collisions make 47% of the scattering of those that carry the heat.", "Half of the heat is carried by phonons below 67 cm⁻¹, and nine tenths below 451, in a spectrum that reaches 2513 and whose widest gap runs from 1181 to 2416. Half is carried by free paths of over 0.59 nm, in modes that hold 1.3% of the heat capacity. Half is carried by phonons that are faster than 2.3 km/s, and half by those that live longer than 0.27 ps. These medians follow whichever modes still carry the heat, so more scattering can raise them.", "By frequency, in steps of 100 cm⁻¹ from zero, the shares of the heat are 67, 15, 6, 2, 1, 4 and 1%, with 4% above 700. By branch, counted from the lowest at each wavevector, the first 6 carry 13, 29, 3, 3, 4 and 1%, and the other 150 together 46%.", "These are the 8 modes with the largest shares of the heat on this mesh of 63 wavevectors, each with its number of equivalent wavevectors, its frequency, speed and lifetime, and their joint share: branch 2 at q = (0, 0, 1/3), ×2, 29 cm⁻¹, 2.9 km/s, 5.5 ps, 12.1%; branch 2 at q = (0, 1/3, 0), ×2, 39 cm⁻¹, 3.0 km/s, 2.2 ps, 7.4%; branch 1 at q = (1/7, 0, 0), ×2, 25 cm⁻¹, 2.9 km/s, 2.8 ps, 5.2%; branch 2 at q = (1/7, 0, 0), ×2, 29 cm⁻¹, 3.3 km/s, 0.84 ps, 2.1%; branch 2 at q = (1/7, 1/3, 0), ×4, 46 cm⁻¹, 3.3 km/s, 0.36 ps, 2.1%; branch 2 at q = (2/7, 0, 0), ×2, 58 cm⁻¹, 3.1 km/s, 1.1 ps, 1.9%; branch 8 at q = (1/7, 1/3, 0), ×4, 83 cm⁻¹, 3.1 km/s, 0.30 ps, 1.5%; branch 1 at q = (0, 0, 1/3), ×2, 24 cm⁻¹, 2.4 km/s, 0.99 ps, 1.5%. The modes nearest Γ also stand for the longer waves that the mesh misses, so their shares, and those of the lowest frequencies, depend on the mesh. The four-phonon rates are sampled at random, so the lifetime and share of a mode that is scattered mostly that way can be far off.", "It would be 26% higher without four-phonon scattering, the same with one isotope of each element, and the same by relaxation times, which treat every collision as resisting the flow. Tunnelling between modes gives 85% of it, or 0.84 W/(m K), which is left out of the shares of the heat above. Our own correction for the longest sound waves, which phono3py's mesh samples poorly, gives 3% of the conductivity. In grains of 100 nm, whose walls scatter every phonon, it is 0.98 W/(m K), or 99% as much. That includes 0.84 W/(m K) of tunnelling, which was calculated again with the walls' scattering added to the modes' widths. Of the heat in those grains, tunnelling aside, half is carried below 71 cm⁻¹ and nine tenths below 461, and the lowest three branches carry 44%. Tunnelling isn't calculated again for the mean values without four-phonon scattering and with one isotope of each element, but is held at 0.84 W/(m K).", "By the fitted force constants, the lowest optical mode at Γ is 41 cm⁻¹, with 80% of its kinetic energy on O (37% on O4 and 32% on O2) and 15% on Na (11% on Na2); and the lowest mode of the waves that double the cell, at q = (0, 0, 1/2), is 34 cm⁻¹, moving the atoms mostly along a, with 49% of its kinetic energy on O (19% on O4 and 16% on O2), 17% on Na, 17% on P and 16% on Co. Under 40 cm⁻¹ the fit can be off by tens of cm⁻¹, and can hide a weak instability. A mode can be low because its atoms are heavy, so these shares needn't show which atom is held most loosely.", "At 600 K its phonons are strongly damped. Heat then also shifts their frequencies, which is left out, and can change the value by a third or more. The widths and the four-phonon share may be too high, and the conductivity too low, since the crystal has stiff bonds, with phonons up to 2513 cm⁻¹, and where such bonds swing, as in a molecular ion, this method can overstate four-phonon scattering. Hydrogen's zero-point motion is large, and its effect on the force constants is left out. In our test, r²SCAN gave LiH 1.5 times its measured conductivity, and NaH 3 times a pressed pellet's.", "A separate calculation of its harmonic spectrum, by frozen waves, found no imaginary mode at its own wavevectors.", "The remaining notes are on the crystal's structure and ground state.", "The crystal's relaxation began in space group Pnma with 52 atoms in the primitive cell, and didn't keep that symmetry.", "The lowest calculated mixture of competing phases rests on the fitted energy of Co, with which that metal's compounds are usually off by 0.1 eV for each of its atoms, and seldom by over 0.3. Alloys and other metal-rich compounds of Co are left out in r²SCAN+U, and one of them might lower the mixture."]}, "run_times": {"this_property": ["Drawing of randomly displaced supercells: 6 s on 4 vCPUs (AMD EPYC).", "r²SCAN+U single point, with its SCF unconverged, 4 runs (spin-polarised): from 31 min (208 atoms, 2 k-points) to 3.0 h (208 atoms, 4 k-points) on 16 vCPUs (Intel Xeon), summing to 5.4 h.", "r²SCAN+U single point, 4 runs (spin-polarised): from 54 min (208 atoms, 2 k-points) to 2.1 h (260 atoms, 2 k-points) on 32 vCPUs (Intel Xeon), summing to 5.4 h.", "r²SCAN+U single point (260 atoms, 3 k-points, spin-polarised): 2.8 h on 16 vCPUs (Intel Xeon).", "r²SCAN+U single point, 67 runs (spin-polarised): from 47 s (156 atoms, 2 k-points) to 18 min (260 atoms, 2 k-points) on 16 vCPUs (Intel Xeon), summing to 8.0 h.", "r²SCAN+U single point, 2 runs (260 atoms, spin-polarised): 6.6 min (1 k-point) and 12 min (4 k-points) on 32 vCPUs (Intel Xeon).", "PBEsol+U single point, 3 runs (52 atoms, spin-polarised): from 45 s (24 k-points) to 88 s (60 k-points) on 16 vCPUs (Intel Xeon), summing to 3.0 min.", "PBEsol+U search for the lowest filling of the orbitals (52 atoms, 4 k-points, spin-polarised, light settings): 21 min on 4 vCPUs (Intel Xeon).", "PBEsol+U relaxation (52 atoms, 24 k-points, spin-polarised, 6 steps): 1.9 min on 16 vCPUs (Intel Xeon).", "PBEsol+U single point with band energies, 2 runs (52 atoms, 60 k-points, spin-polarised): 2.5 min (bands at 54 k-points) and 3.2 min (bands at 47 k-points) on 16 vCPUs (Intel Xeon).", "PBEsol+U DFPT permittivity and Born charges with their ground state (52 atoms, 24 k-points, spin-polarised): 35 min on 16 vCPUs (Intel Xeon).", "phono3py and FourPhonon, phonon Boltzmann transport with three-phonon scattering and randomly sampled four-phonon processes, after a fit of force constants to given forces (52 atoms, 63 three-phonon q-points): 25 min on 16 vCPUs (AMD EPYC).", "Together these used 461 vCPU-hours."]}}